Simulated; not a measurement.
{"material": "amorphous Ta₆₀Si₄₀ oxide", "nominal_atomic_percent": {"O": 69.7, "Si": 12.12, "Ta": 18.18}, "how_its_cells_were_made": "The learned potential PET-MAD-S 1.6 cooled 6 melts of about 99 atoms (starting temperature 4300 to 4500 K) at 96 to 99 K/ps, with its pressure corrected to DFT's, to 45% of their starting temperature, and then to 300 K in a few ps. VASP, in r²SCAN+rVV10 without spin, then relaxed each glass's atoms and volume at 0 K. Springs kept the hot anions from pairing. So fast a quench leaves more disorder than a real glass has, and the composition may really crystallise or unmix.", "cell": "Number 1 of 6. One cell's values scatter about the glass's.", "atoms_in_the_cell": {"O": 69, "Si": 12, "Ta": 18}, "structure": {"method": "A learned potential's quench, last relaxed in r²SCAN+rVV10 by our DFT code.", "cubic_cell_side_angstrom": 11.535, "positions_angstrom": {"O": [[2.05, 2.57, 9.85], [7.56, 5.12, 10.7], [8.92, 1.1, 7.58], [5.6, 1.46, 7.62], [8.78, 0.44, 1.01], [11.21, 7.63, 2.07], [3.06, 0.82, 7.31], [11.03, 10.99, 7.83], [5.09, 10.53, 8.22], [7.49, 8.41, 6.26], [1.73, 6.76, 8.18], [1.38, 2.99, 7.4], [4.2, 4.51, 2.23], [9.77, 11.43, 10.17], [7.65, 9.7, 2.03], [3.13, 8.8, 8.94], [6.18, 6.35, 1.98], [5.82, 5.12, 6.4], [8.36, 5.82, 5.78], [9.82, 6.82, 9.75], [1.87, 9.05, 6.65], [9.0, 10.68, 6.06], [8.13, 7.48, 0.55], [4.07, 0.82, 9.71], [3.85, 6.84, 0.79], [1.04, 1.57, 2.83], [6.79, 8.27, 9.79], [5.09, 4.5, 11.49], [10.95, 6.26, 4.56], [4.31, 9.08, 2.1], [9.07, 9.15, 8.2], [4.14, 2.07, 2.97], [3.43, 2.07, 0.45], [10.51, 9.07, 10.99], [9.77, 3.81, 7.3], [2.67, 11.39, 2.14], [6.43, 2.6, 2.39], [6.11, 2.26, 11.32], [7.3, 0.3, 3.75], [11.03, 2.17, 9.04], [1.86, 0.24, 11.04], [4.01, 6.8, 3.38], [0.42, 8.72, 8.85], [0.63, 6.89, 10.93], [9.92, 9.88, 3.45], [6.4, 2.66, 5.37], [8.83, 7.41, 3.37], [2.18, 8.86, 0.53], [4.55, 0.39, 4.64], [4.96, 3.89, 8.87], [6.11, 8.33, 3.79], [0.41, 4.55, 9.36], [5.3, 7.6, 7.73], [0.96, 8.61, 4.23], [10.68, 3.65, 4.75], [4.63, 9.03, 11.01], [8.89, 2.32, 10.53], [10.12, 8.41, 5.79], [1.96, 10.94, 4.78], [10.98, 1.02, 5.85], [3.63, 8.98, 4.73], [1.9, 2.0, 5.09], [3.84, 3.17, 6.45], [7.34, 3.3, 8.47], [9.93, 1.16, 3.37], [7.59, 6.26, 8.37], [11.09, 1.44, 0.43], [10.8, 6.19, 7.36], [0.14, 10.34, 1.36]], "Si": [[1.86, 8.38, 8.09], [4.57, 6.06, 2.04], [4.52, 8.34, 3.55], [3.74, 8.47, 0.7], [10.01, 0.17, 6.8], [9.64, 1.08, 11.31], [2.1, 9.37, 5.09], [8.89, 9.13, 6.53], [2.89, 1.43, 10.61], [2.54, 2.21, 6.6], [4.44, 0.51, 8.17], [0.84, 3.04, 8.92]], "Ta": [[6.79, 6.69, 6.85], [5.05, 8.88, 9.12], [8.04, 6.9, 10.31], [5.6, 3.35, 7.12], [8.72, 11.12, 2.7], [10.08, 5.24, 5.92], [5.93, 1.59, 3.96], [10.4, 9.9, 9.27], [2.87, 0.75, 3.75], [7.39, 7.83, 2.36], [9.18, 2.62, 8.58], [4.9, 3.01, 1.26], [0.11, 6.36, 9.13], [11.28, 1.98, 4.29], [6.28, 3.75, 10.24], [0.36, 8.37, 0.55], [10.69, 8.05, 3.96], [0.99, 0.37, 1.19]]}}, "density": {"method": "The volume that VASP's r²SCAN+rVV10 gave after the learned potential's quench.", "known_error": "It was 4% from the measured density (root mean square) in 45 oxide glasses and dense films.", "g_per_cm3": 5.08}, "thermal_conductivity": {"method": "Calculated by the harmonic theory of Allen and Feldman, in r²SCAN+rVV10 without spin, by our plane-wave PAW DFT code. That relaxed the cell's atoms again at its volume, to 0.003 eV/Å, and found its force constants by perturbation theory, at 500 eV and Γ. They were interpolated to 4×4×4 wavevectors, with the long-ranged forces of the Born charges. A mode's diffusivity sums its couplings to the others by the heat flux, and we gave that sum's delta function a Gaussian's standard deviation of 1.3 meV, which is four spacings of the lower half of the modes. The modes have Bose–Einstein statistics, and the structure is frozen at every temperature. Anharmonicity, the long free paths of sound waves, any electrons' heat and a film's interfaces are left out.", "known_error": "It usually reads low, and it failed its check on films. For about 55 bulk oxide glasses at room temperature, it gave a median 0.8 of the measured value, and 0.65 to 1.1 for eight in ten. About a quarter of those were measured as diffusivities, which we multiplied by our own heat capacities. For 19 oxide and nitride films the median was 0.8 too, but that range was 0.5 to 1.6, and it predicted the changes between one laboratory's films no better than assuming none. In–Zn and In–Ga–Zn oxides read 0.45 to 0.75, and no oxide of Hf or Zr could be checked. Other temperatures are nearly unchecked, and the cold values can be much lower still, as Si₃N₄'s was at 100 K.", "at_300_k_w_per_m_k": 0.569, "along_x_y_and_z_at_300_k_w_per_m_k": [0.54, 0.549, 0.616], "by_temperature_w_per_m_k": {"100 K": 0.316, "150 K": 0.412, "200 K": 0.479, "250 K": 0.53, "300 K": 0.569, "400 K": 0.623, "500 K": 0.657, "600 K": 0.68}}, "dielectric_response": {"method": "Perturbation theory in r²SCAN+rVV10 by our DFT code, on a shifted 2×2×2 mesh, with the ions' part from the harmonic modes at Γ. One soft mode can dominate that part in a cell.", "known_error": "These weren't themselves checked against measurements. In 356 oxide cells both constants were a median 2% above those of a method in VASP, whose static constant erred by about 25% against measured oxides. That one was 1.6 to 1.8 times too high for five of nine films with much La or Zr, and only 0.4 to 0.6 of the four highest measured constants, those of Nb₂O₅, SrTa₂O₆, LaLuO₃ and a bismuth borate.", "electronic_dielectric_constant": 3.15, "static_dielectric_constant": 9.56, "mean_born_charges_e": {"O": -2.12, "Si": 3.7, "Ta": 5.64}}, "run_times": ["r²SCAN+rVV10 relaxation, perturbation theory with a field and Allen–Feldman sums in our DFT code (99 atoms): 565 s on 16 vCPUs (AMD EPYC)."]}